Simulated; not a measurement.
{"formula": "SbO(AsO4)", "space_group": "P2_12_12_1", "property": "doping limits", "method": {"name": "r²SCAN supercells of the charged native defects, at one k-point, corrected for their size, and set against HSE06's band edges", "program": "VASP 6.6.1, with our DFT code for the band edges and the permittivity, and pydefect 0.10.1 for the correction", "known_error": "Where two crystals' limits differed by 0.75 eV or more, the one with the lower value had reached the higher measured carrier density in 26 of 26 p-type pairs, mostly against three oxides, and 36 of 47 n-type ones, and in wide gaps the limits can be too hopeful by 0.7 eV or more."}, "notes": ["The limits are from vacancies of Sb, As and O; the vacancy of a whole AsO₄ ion; interstitial Sb, As and O; the antisites O on Sb, O on As, Sb on O, As on O, Sb on As and As on Sb. Of the sites of O, only three were calculated. Net charges are in brackets, with any spin. With its electrons paired, each is taken at its usual charges, or, if it has none, at growing charges of both signs, up to one that is too great for it, and beyond 4 only as far as its ions' full charges lead. Unpaired electrons are tried where one of those states has a level for them. A listed state needn't be the defect's stable one anywhere in the gap, and at a high charge may include carriers that the host traps beside it. No molecular ion was calculated as an interstitial. The supercell has 56 atoms, and its images lie 9.8 Å apart. There, at one mean-value k-point, away from Γ, VASP relaxed 141 defect structures with PBEsol, and then, with r²SCAN, each defect's best at each charge that it held. A relaxation stops, often at its first step in the second functional, once it is predicted to gain under 4 meV more in the first or 8 meV in the second, and that gain is counted. One that runs out of steps may have up to 50 meV left. The size correction (after Kumagai and Oba) uses a static permittivity of 6.5 to 8.4 by axis.", "A limit is the Fermi level at which the first of these native defects costs nothing, and says nothing of whether a dopant dissolves or is shallow.", "The remaining notes are on the crystal's structure and ground state.", "The gap in r²SCAN is typically 20 to 30% too narrow, by our tests."], "caution": "Some of these results are doubtful; see the notes after them.", "structure": {"cell": {"a": 4.923, "b": 8.789, "c": 9.215}, "sites": [["Sb", "4a", 0.1171, 0.152, 0.3972], ["As", "4a", 0.1069, 0.5291, 0.7879], ["O", "4a", 0.0503, 0.5011, 0.9675], ["O", "4a", 0.0797, 0.8243, 0.0283], ["O", "4a", 0.1778, 0.6123, 0.2454], ["O", "4a", 0.1869, 0.0201, 0.8061], ["O", "4a", 0.2226, 0.706, 0.7494]], "relaxed_in": "r²SCAN", "starting_structure": "a calculated one from the Materials Project"}, "values": {"host_band_gap_eV": 3.97, "p_type_limit_above_valence_band_eV": 1.38, "n_type_limit_below_conduction_band_eV": -1.19, "growth_for_these_limits": "the best for each doping", "are_only_lower_bounds": true}, "ground_state": {"method": "r²SCAN", "program": "our DFT code", "energy_above_hull_meV_per_atom": 0, "magnetic_order": "none"}, "notes_on_the_results": {"notes": ["Aligned by the mean electrostatic potential, HSE06's valence-band top lies 0.89 eV below r²SCAN's, and its conduction-band bottom 0.34 eV above r²SCAN's, whose gap is 2.74 eV with the supercell's settings. These values leave out spin–orbit coupling, which hardly changes the ground state's gap. The chemical potentials are bounded by the crystal's competing phases, calculated in our DFT code with r²SCAN at 0 K, and by O₂ at 1000 K and 1 bar, with free energies from CODATA and the NIST-JANAF tables. Any lower form of its own formula is ignored.", "p-type limit: 1.38 eV, counted from the valence-band top into the gap. With the Fermi level there, interstitial Sb (3+) costs nothing. This is in the growth that favours p-type doping most, with chemical potentials, counted from the elements at 0 K, of −2.71 eV for Sb, −1.51 eV for As and −1.10 eV for O, in equilibrium with O₂ gas at 1000 K and 1 bar and solid As₂O₃ from the Materials Project.", "In that growth, with the Fermi level at the valence-band top, the formation energies, in the order in which the donors would pin it, are −4.13 eV for interstitial Sb (3+), −2.73 eV for the O vacancy (2+), −3.74 eV for interstitial As (3+), −5.74 eV for Sb on O (5+), −4.93 eV for As on O (5+), −2.81 eV for Sb on O (3+), −2.75 eV for As on O (3+), −2.73 eV for As on O (4+, spin 1/2), −0.64 eV for interstitial As (2+, spin 1/2), −0.50 eV for As on O (2+, spin 1/2), −0.30 eV for Sb on O (2+, spin 1/2), 0.09 eV for the O vacancy (+, spin 1/2), 1.72 eV for As on O (+), 2.25 eV for Sb on O (+), 8.13 eV for O on As (2+, spin 1/2), 8.81 eV for O on Sb (2+, spin 1/2), 8.88 eV for O on As (+) and 9.80 eV for O on Sb (+). Where a defect costs more at a greater charge, by these energies it never takes that charge with the Fermi level in the gap. For the AsO₄ vacancy (3+) and a lower form of Sb on O (+) there is only a rough estimate from PBEsol, by which each would pin the Fermi level later. Interstitial Sb (3+) has 4 O at 2.12 to 2.28 Å.", "n-type limit: −1.19 eV, counted from the conduction-band bottom into the gap, and so inside the band. Only with the Fermi level there would interstitial O (2−) cost nothing. This is in the growth that favours n-type doping most, with chemical potentials, counted from the elements at 0 K, of −1.75 eV for Sb, −1.10 eV for As and −1.37 eV for O, in equilibrium with solid As₂O₃ from the Materials Project and solid SbO₂ from the Materials Project.", "In that growth, with the Fermi level at the conduction-band bottom, the formation energies, in the order in which the acceptors would pin it, are 2.37 eV for interstitial O (2−), 7.65 eV for the Sb vacancy (5−), 8.66 eV for the As vacancy (5−), 7.13 eV for the Sb vacancy (4−, spin 1/2), 7.43 eV for the As vacancy (4−, spin 1/2), 5.60 eV for Sb on O (3−), 3.86 eV for Sb on O (2−, spin 1/2), 7.63 eV for O on As (3−), 8.74 eV for O on Sb (3−), 3.04 eV for interstitial O (−, spin 1/2), 3.59 eV for As on O (−), 7.96 eV for O on As (2−, spin 1/2), 9.26 eV for O on Sb (2−, spin 1/2), 10.17 eV for O on As (−) and 10.53 eV for O on Sb (−, spin 1). Where a defect costs more at a greater charge, by these energies it never takes that charge with the Fermi level in the gap. For O on Sb (5−), O on Sb (7−) and Sb on O (−) there is only a rough estimate from PBEsol, by which each would pin the Fermi level later. Interstitial O (2−) has 1 As at 1.76 Å and 1 Sb at 2.02 Å, and one O atom has moved 1.0 Å away from it.", "HSE06 often falls short in a gap this wide. DD-RSH-CAM, a hybrid whose exact exchange follows the crystal's screening in r²SCAN, puts the band edges 6.3 eV apart, by our DFT code and without spin–orbit coupling. In oxides that is often 0.5 eV or more too wide. With its edges in place of HSE06's, the same defects would give a p-type limit of 3.04 eV and an n-type limit of −0.52 eV. That can't be trusted across so large a difference, but the limits from HSE06 are probably too hopeful.", "Interstitial Sb (5+), interstitial Sb (4+), interstitial As (5+), interstitial As (4+), O on Sb (3+), O on As (3+), Sb on O (7+), Sb on O (6+), As on O (7+) and As on O (6+) are left out, since each doesn't hold that charge here, and takes electrons from the valence band or from distant atoms. O on As (5−), O on As (4−), Sb on As (2−), Sb on As (−), As on O (3−), As on O (2−), As on Sb (2−) and As on Sb (−) are left out, since each doesn't hold that charge here, and gives electrons to the conduction band or to distant atoms. Whether a defect holds a charge was tested only in PBEsol or r²SCAN, so a state that is left out might be held with the Fermi level between r²SCAN's band edge and HSE06's. The n-type limit lies beyond r²SCAN's own band edge, so such a state could pin the Fermi level sooner. A hole or an electron in a wide orbital that is made of a band's own states is taken to move with that band's edge from r²SCAN to HSE06. The formation energies above include that change, which is 0.34 eV for interstitial As (2+, spin 1/2) and 0.68 eV for Sb on O (3−). Far inside a band, a charge state that wasn't calculated can form first. So may one that the defect doesn't hold at the band's edge. Such a limit can therefore be too hopeful, by up to about 1 eV.", "A separate study of the O vacancy found a state at a charge of −2 that isn't counted here. In the same growth it would put the n-type limit at −0.46 eV, so the one that is given may be too hopeful.", "The remaining notes are on the crystal's structure and ground state.", "Only estimates put some other structures of this formula higher, so one may still be lower. They rest partly on a stored DFT result in our DFT code's r²SCAN+rVV10, shifted by a fit to the scale of our DFT code's r²SCAN, and partly on a structure that a learned potential relaxed, and DFT didn't."]}, "run_times": {"this_property": ["Our DFT code, r²SCAN single point (28 atoms, 24 k-points): 16 s on 4 vCPUs (AMD EPYC).", "Our DFT code, HSE06 single point with band energies (28 atoms, 45 k-points, bands at 1 k-point): 3.5 min on 16 vCPUs (AMD EPYC).", "Our DFT code, r²SCAN single point with band energies (28 atoms, 54 k-points, bands at 4 k-points): 37 s on 4 vCPUs (AMD EPYC).", "Our DFT code, r²SCAN DFPT Γ-point phonons, permittivity and Born charges with their ground state (28 atoms, 54 k-points, further k-points of its own for the field's response): 2.5 min on 16 vCPUs (AMD EPYC).", "pydefect, finite-size charge corrections, 176 runs: 2 to 4 s each on 4 vCPUs, summing to 8.0 min.", "Our DFT code, r²SCAN DFPT permittivity and Born charges with their ground state (28 atoms, 54 k-points, further k-points of its own for the field's response): 41 s on 16 vCPUs (AMD EPYC).", "Our DFT code, RPA@r²SCAN dielectric matrix at one q-point with its ground state (28 atoms, 2 k-points, 1,663 empty bands, 150 eV screening cutoff): 51 s on 16 vCPUs (AMD EPYC).", "Our DFT code, DD-RSH-CAM single point (28 atoms, 45 k-points): 4.1 min on 16 vCPUs (AMD EPYC).", "Our DFT code, DD-RSH-CAM's screened stand-in single point with band energies (28 atoms, 45 k-points, bands at 1 k-point): 4.3 min on 16 vCPUs (AMD EPYC).", "Its runs, timed or not, include those on the perfect crystal, and any on an element, but not those behind its hull of competing phases."]}}